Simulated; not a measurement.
{"formula": "Y2Ru3Ga4", "space_group": "Fmmm", "property": "Mössbauer parameters", "of": {"nucleus": "99Ru"}, "method": {"name": "r²SCAN", "program": "dft", "known_error": "In our tests its isomer shifts missed 11 measured ones by 0.06 mm/s on average, of a range of 1.9."}, "notes": ["The parameters are for atoms at rest. Velocities are for the γ ray of 89.4 keV. The coupling is eQVzz, for the excited level's tabulated quadrupole moment Q of +231 mb (Stone, IAEA, INDC(NDS)-0833, 2021). A site's number counts its element's sites in the structure's order.", "The hyperfine field rests on the calculated magnetic order, leaves out its orbital and dipolar parts, which can be as large, and isn't given as a value. In our tests on two oxides, with parallel spins, it was 0.9 and 2.9 times the measured one.", "The isomer shift is against Ru metal, from the density at the nucleus by a straight line that is fitted to the measured shifts of 11 sites. Four of those are complex ions, which we calculated in salts of our own choice. We haven't compared this nucleus's calculated couplings with measured ones.", "The gradients are those of the magnetic state, whose order, uneven filling of the orbitals or slight distortion can give a site a gradient or an asymmetry that the structure's symmetry forbids.", "Where the asymmetry is near 1, the signs and Vzz's axis say little.", "The remaining notes are on the crystal's structure and ground state.", "r²SCAN can give a metal moments that are too large, or that the real one lacks, and can choose the wrong order."], "caution": "The crystal's structure or ground state is in some doubt; see the notes after the results.", "structure": {"cell": {"a": 5.351, "b": 9.403, "c": 12.848}, "sites": [["Y", "8i", 0, 0, 0.3729], ["Ru", "4a", 0, 0, 0], ["Ru", "8e", 0.25, 0.25, 0], ["Ga", "16m", 0, 0.1728, 0.1633]], "relaxed_in": "r²SCAN", "starting_structure": "a calculated one from the Alexandria database"}, "values": {"sites": {"Ru1": {"isomer_shift_mm_per_s": -0.18, "quadrupole_coupling_mm_per_s": -0.66, "Vzz_1e21_V_per_m2": -8.58, "asymmetry": 0.81, "Vzz_axis": "along b", "contact_hyperfine_field_T": null}, "Ru2": {"isomer_shift_mm_per_s": -0.19, "quadrupole_coupling_mm_per_s": -0.46, "Vzz_1e21_V_per_m2": -5.88, "asymmetry": 0.06, "Vzz_axis": "at 54° to its shortest bond (to Ga)", "contact_hyperfine_field_T": null}}, "mean_isomer_shift_mm_per_s": -0.19}, "ground_state": {"method": "r²SCAN", "program": "dft", "energy_above_hull_meV_per_atom": 114, "magnetic_order": "antiferromagnetic", "kind_of_order_is_decided_in_this_method": false}, "notes_on_the_results": {"notes": ["At Ru1 the calculation gives a contact hyperfine field of size 20.9 T.", "At Ru2 the calculation gives a contact hyperfine field of size 21.2 T.", "By Löwdin's projections, Ru1's d orbitals hold 7.31 electrons, and dxy + dx²−y² − (dxz + dyz)/2 − dz² is +0.17, with z along the axis of Vzz; Ru2's d orbitals hold 7.33 electrons, and dxy + dx²−y² − (dxz + dyz)/2 − dz² is +0.19, with z along the axis of Vzz. These counts move charge from anions to cations, so they compare only between sites with like neighbours, and to about 0.03 electron. A positive imbalance makes Vzz more positive, but uneven p orbitals, which aren't counted, often outweigh it.", "The remaining notes are on the crystal's structure and ground state.", "The magnetic order is undecided, since the lowest states are too close to rank with confidence.", "The ground state leaves out spin–orbit coupling, which is strong on Ru, and can change or remove the moments, and with them the order and any gap."]}, "run_times": {"this_property": ["r²SCAN single point with electric field gradients, 2 runs (18 atoms, spin-polarised): 41 s (288 k-points) and 1.7 min (576 k-points) on 16 vCPUs (Intel Xeon).", "r²SCAN single point (18 atoms, 320 k-points, spin-polarised): 94 s on 16 vCPUs (Intel Xeon).", "Together these used 63 vCPU-minutes."]}}